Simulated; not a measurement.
{"formula": "Li3VSe2S2", "space_group": "Cmm2", "property": "effective masses", "method": {"name": "r²SCAN+rVV10 without spin–orbit coupling or phonons, as the bare bands' conductivity masses, averaged over each edge's carriers at 300 K", "program": "The DFT code and BoltzTraP2 26.3.1", "known_error": "In our tests against HSE06 with spin–orbit coupling, r²SCAN's mean masses were 8% off for the electrons of 12 semiconductors and 13% off for the holes of nine, which were mostly too light."}, "notes": ["A carrier's mass is the harmonic mean over directions.", "The distance to the next band is the least at one k-point, among the states within 0.1 eV of the edge.", "Coordinates of k are in the reciprocal axes of the conventional cell.", "The remaining notes are on the crystal's structure and ground state.", "The gap in r²SCAN+rVV10 is typically 20 to 30% too narrow, by our tests."], "structure": {"cell": {"a": 8.171, "b": 8.722, "c": 5.976}, "sites": [["Li", "2a", 0, 0, 0], ["Li", "4c", 0.25, 0.25, 0.4859], ["V", "2a", 0, 0, 0.4919], ["Se", "4d", 0.229, 0, 0.7103], ["S", "4e", 0, 0.2003, 0.2827]], "relaxed_in": "r²SCAN+rVV10", "starting_structure": "a calculated one from the Open Quantum Materials Database"}, "values": {"electron_mass_mₑ": 2.5, "electron_masses_by_direction_mₑ": {"along a": 2.5, "along c": 2.5, "along b": 2.6}, "electron_density_of_states_mass_mₑ": 3.4, "effective_density_of_conduction_states_at_300_K_per_cm3": 1.6e+20, "conduction_bottom_at": "Γ", "distance_to_the_next_conduction_band_eV": 0.0, "hole_mass_mₑ": 2.0, "hole_masses_by_direction_mₑ": {"along c": 1.7, "along b": 2.2, "along a": 2.3}, "hole_density_of_states_mass_mₑ": 3.3, "effective_density_of_valence_states_at_300_K_per_cm3": 1.5e+20, "valence_top_at": "zone-boundary point k = (0, 1, 0.5)", "distance_to_the_next_valence_band_eV": 0.01}, "ground_state": {"method": "r²SCAN+rVV10", "program": "dft", "energy_above_hull_meV_per_atom": 75, "magnetic_order": "none"}, "run_times": {"this_property": ["r²SCAN+rVV10 single point with band energies (8 atoms, 48 k-points, bands at 54 k-points): 9 s on 4 vCPUs (AMD EPYC).", "r²SCAN+rVV10 single point with band energies, 4 runs (8 atoms, 48 k-points): from 11 s (bands at 261 k-points) to 22 s (bands at 320 k-points) on 16 vCPUs (Intel Xeon), summing to 66 s.", "BoltzTraP2, band interpolation and Boltzmann transport (8 atoms, 5 bands, 564 irreducible k-points): 5 s on 4 vCPUs (AMD EPYC).", "Together these used 19 vCPU-minutes."]}}